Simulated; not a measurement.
{"formula": "PtAg3", "space_group": "P4/mmm", "property": "Bader charges", "method": {"name": "r²SCAN, with Bader's analysis of the density", "program": "our DFT code", "known_error": "In our tests on over 100 crystals, our DFT code's and VASP's mean charges of an element differed by 0.01 e in the median, and by about 0.3 e at most, in perchlorates, where our DFT code's match a calculation with all the electrons."}, "notes": ["Sites are numbered by element in the order of the structure's list, and are given only where an element's atoms differ by 0.05 e or more.", "A Bader charge is not an oxidation state: in a salt it's usually smaller, and in an alloy it also counts how the atoms share the space.", "Our own script averages the atoms' charges, and gives any maximum of the density on a bond between two like atoms of a non-metal or metalloid to those atoms.", "Electrons between the atoms, as in an electride, count as an atom's unless the density has a maximum there.", "The values leave out spin–orbit coupling."], "caution": "The crystal's structure or ground state is in some doubt; see the notes after the results.", "structure": {"cell": {"a": 2.841, "c": 8.241}, "sites": [["Pt", "1a", 0, 0, 0], ["Ag", "1b", 0, 0, 0.5], ["Ag", "2h", 0.5, 0.5, 0.2448]], "relaxed_in": "r²SCAN", "starting_structure": "a calculated one from the Alexandria database"}, "values": {"mean_charges_e": {"Pt": -0.31, "Ag": 0.1}, "charges_of_unlike_sites_e": {"Ag1": 0.02, "Ag2": 0.14}, "mean_basin_volumes_Å3": {"Pt": 18.1, "Ag": 16.1}}, "ground_state": {"method": "r²SCAN", "program": "our DFT code", "energy_above_hull_meV_per_atom": 34, "magnetic_order": "none"}, "notes_on_the_results": {"notes": ["The remaining notes are on the crystal's structure and ground state.", "Another structure of this formula, one from the Materials Project in space group Pm-3m, lies 7 meV per atom below the crystal."]}, "run_times": {"this_property": ["Our DFT code, r²SCAN single point with Bader charges (4 atoms, 3,240 k-points): 21 s on 4 vCPUs (Intel Xeon)."]}}